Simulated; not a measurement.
{"formula": "MgCd2S3", "space_group": "Imm2", "property": "point defect", "of": {"defect": "Cd on Mg's site"}, "method": {"name": "DD-RSH-CAM supercell at one k-point, with the atoms held where r²SCAN left them after a search in PBEsol, and corrected for its size", "program": "VASP 6.6.1, with our DFT code for the band gap and the permittivities, and pydefect 0.10.1 for the correction", "known_error": "This sort of defect wasn't checked systematically, but donors' levels deeper than 0.1 eV were 0.4 eV from measured ones on average, and anion vacancies' 0.2 eV."}, "notes": ["Charges from +2 to −2 were calculated, in a supercell of 48 atoms whose images lie 10.1 Å apart. There, at one mean-value k-point, away from Γ, VASP relaxed 16 defect structures with PBEsol, and then, with r²SCAN, the best at each charge that the defect held. A relaxation stops, often at its first step in the second functional, once it is predicted to gain under 4 meV more in the first or 8 meV in the second, and that gain is counted. One that runs out of steps may have up to 50 meV left. The size correction (after Kumagai and Oba) uses a static permittivity of 7.9 to 8.0 by axis.", "An electron that might trap itself beside it wasn't sought. This Cd has no valence electron left to give once the defect's charge is 0, so at +2 the further holes are on the host's atoms. Only the nearest neighbours are listed, so longer bonds may be left out.", "The remaining notes are on the crystal's structure and ground state.", "The gap in r²SCAN is typically 20 to 30% too narrow, by our tests."], "caution": "Some of these results are doubtful; see the notes after them.", "structure": {"cell": {"a": 4.107, "b": 12.308, "c": 5.796}, "sites": [["Mg", "2a", 0, 0, 0], ["Cd", "4d", 0, 0.3347, 0.0031], ["S", "2b", 0, 0.5, 0.2676], ["S", "4d", 0, 0.162, 0.2444]], "relaxed_in": "r²SCAN", "starting_structure": "a calculated one from the Alexandria database"}, "values": {"host_band_gap_eV": 3.51, "stable_charges": [2, 0], "further_charges_may_be_stable": true, "transition_levels": [{"charges": "+2/0", "above_valence_band_eV": 0.38, "below_conduction_band_eV": 3.12}]}, "ground_state": {"method": "r²SCAN", "program": "our DFT code", "energy_above_hull_meV_per_atom": 12, "magnetic_order": "none"}, "notes_on_the_results": {"notes": ["VASP then ran DD-RSH-CAM on two of the defect's structures and on the perfect cell, with the atoms held. Those are the states that were stable in r²SCAN or might become so, and the hybrid hasn't tested any other charge. The valence-band top is the perfect cell's highest level, moved by r²SCAN's step from its k-point to the true top, and the gap of 3.5 eV is DD-RSH-CAM's by our DFT code. DD-RSH-CAM's share of exact exchange falls from 100% at short range to 21% at long range, which is the inverse of the crystal's electronic permittivity, and is half way between at 0.4 Å.", "As the Fermi level rises through the gap, the defect's charge goes from +2 to 0. (+2/0) lies 0.38 eV above the valence-band top and 3.12 eV below the conduction-band bottom. It takes more than one electron at once, and there the charge +1 lies at most 0.38 eV higher (which is what a free hole adds to the charge of 0), so the size of any negative U isn't known. No negative state was found to be stable in the gap.", "Counting from the valence-band top, the study from r²SCAN's energies, in HSE06's gap of 2.8 eV, has no level in the gap.", "At a charge of 0, it has 4 S at 2.55 Å, where Mg had 4 S at 2.45 Å. At a charge of +2, it has 4 S at 2.43 to 2.72 Å, where Mg had 4 S at 2.45 Å, and lies 0.7 Å off the site, and 2 S atoms have moved 0.9 to 1.1 Å off their sites, and two S have formed a bond of 2.13 Å.", "Another form of this crystal is 5 meV per atom lower, so this one may be unstable to a distortion that this supercell can't hold."]}, "run_times": {"this_property": ["Our DFT code, r²SCAN DFPT permittivity and Born charges with their ground state (6 atoms, 120 k-points, further k-points of its own for the field's response): 19 s on 16 vCPUs (AMD EPYC).", "Our DFT code, RPA@r²SCAN dielectric matrix at one q-point with its ground state (6 atoms, 9 k-points, 1,315 empty bands, 150 eV screening cutoff): 40 s on 16 vCPUs (AMD EPYC).", "Our DFT code, DD-RSH-CAM single point (6 atoms, 72 k-points): 22 s on 16 vCPUs (AMD EPYC).", "Our DFT code, r²SCAN single point (6 atoms, 64 k-points): 7 s on 4 vCPUs (AMD EPYC).", "Our DFT code, HSE06 single point (6 atoms, 72 k-points): 27 s on 16 vCPUs (AMD EPYC).", "Our DFT code, r²SCAN single point with band energies (6 atoms, 135 k-points, bands at 4 k-points): 7 s on 4 vCPUs (AMD EPYC).", "Our DFT code, r²SCAN DFPT Γ-point phonons, permittivity and Born charges with their ground state (6 atoms, 120 k-points, further k-points of its own for the field's response): 30 s on 16 vCPUs (AMD EPYC).", "pydefect, finite-size charge corrections, 15 runs: 2 to 3 s each on 4 vCPUs, summing to 34 s.", "Its runs, timed or not, include those on the perfect crystal, and the semilocal search for the defect's structures."]}}